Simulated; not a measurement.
{"formula": "MgNiIn4", "space_group": "I4/mcm", "property": "plasma frequency and Fermi velocity", "method": {"name": "r²SCAN", "program": "The DFT code and BoltzTraP2 26.3.1", "known_error": "In our tests on 28 metals, its plasma frequencies missed the measured ones by 13% in the median and were mostly too high, most of all in the magnets Fe and FeSn, at 1.7 and 2.6 times the measured."}, "notes": ["BoltzTraP2 interpolated the bands from 1352 irreducible k-points. The sums over the Fermi surface are at 300 K, without spin–orbit coupling. The plasma frequency is Drude's, unscreened. All electrons are taken to have one mean free path λ, which isn't calculated. Correlations that make electrons heavier are left out."], "caution": "The crystal's structure or ground state is in some doubt; see the notes after the results.", "values": {"plasma_frequency_eV": 4.97, "rms_fermi_velocity_1e5_m_per_s": 7.37, "resistivity_times_mean_free_path_1e-16_ohm_m2": 15.8, "lowest_plasma_frequency_eV": 4.27, "highest_plasma_frequency_eV": 6.14, "resistivity_times_mean_free_path_along_best_axis_1e-16_ohm_m2": 11.6, "resistivity_times_mean_free_path_along_worst_axis_1e-16_ohm_m2": 19.4}, "structure": {"cell": {"a": 6.787, "c": 11.043}, "sites": [["Mg", "4c", 0, 0, 0], ["Ni", "4a", 0, 0, 0.25], ["In", "16l", 0.1591, 0.6591, 0.142]], "relaxed_in": "r²SCAN", "starting_structure": "a calculated one from the Alexandria database"}, "ground_state": {"method": "r²SCAN", "program": "dft", "energy_above_hull_meV_per_atom": 34, "magnetic_order": "none"}, "notes_on_the_results": {"notes": ["The plasma frequency is 4.27 eV in the ab plane and 6.14 along c, with a root mean square of 4.97. On their own k-mesh, these sums have 0.37 states per eV and atom at the Fermi level.", "The resistivity times λ is 19.4 × 10⁻¹⁶ Ω m² in the ab plane and 11.6 along c, with a harmonic mean of 15.8.", "The remaining notes are on the crystal's structure and ground state.", "Learned potentials relaxed some other structures of this formula and put them higher, and DFT didn't calculate them, so one may still be lower."]}, "run_times": {"this_property": ["r²SCAN single point with band energies (12 atoms, 200 k-points, bands at 40 k-points): 23 s on 4 vCPUs (AMD EPYC).", "r²SCAN single point with band energies, 8 runs (12 atoms, 200 k-points): from 10 s (bands at 84 k-points) to 61 s (bands at 1,352 k-points) on 16 vCPUs (AMD EPYC), summing to 3.5 min.", "BoltzTraP2, band interpolation and Boltzmann transport, 5 runs (12 atoms): from 6 s (6 bands, 40 irreducible k-points) to 19 s (7 bands, 1,352 irreducible k-points) on 4 vCPUs (AMD EPYC), summing to 56 s.", "Together these used 62 vCPU-minutes."]}}